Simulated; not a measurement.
{"formula": "KCl2F8", "space_group": "I422", "property": "band gap", "method": {"name": "HSE06, without phonons or spin–orbit coupling", "program": "The DFT code, with its own PAW data", "known_error": "We have no test on such magnets, and in our tests on 44 magnetic insulators of 3d metals HSE06 missed the measured gap by 0.7 eV on average."}, "notes": ["The remaining notes are on the crystal's structure and ground state.", "Without a U, r²SCAN can turn an insulating oxide or halide with moments into a metal.", "r²SCAN can give a metal moments that are too large, or that the real one lacks, and can choose the wrong order."], "caution": "The crystal's structure or ground state is in some doubt; see the notes after the results.", "values": {"band_gap_eV": 0.18, "gap_type": null, "least_direct_gap_eV": null, "sizes_of_the_largest_moments_within_atomic_spheres_μB": {"Cl": 0.17}}, "structure": {"cell": {"a": 5.845, "c": 11.514}, "sites": [["K", "2a", 0, 0, 0], ["Cl", "4d", 0, 0.5, 0.25], ["F", "16k", 0.1496, 0.3465, 0.8586]], "relaxed_in": "r²SCAN", "starting_structure": "a calculated one from the Alexandria database"}, "ground_state": {"method": "r²SCAN", "program": "dft", "energy_above_hull_meV_per_atom": 70, "band_gap_eV": 0.0, "magnetic_order": "ferromagnetic", "kind_of_order_is_decided_in_this_method": false}, "notes_on_the_results": {"notes": ["By itself the majority spin has a gap of 6.29 eV, and the minority spin one of 0.18.", "The band edges were sought over the whole zone, but the least direct gap wasn't.", "HSE06's state is the lowest that the DFT code found in a search among other orbitals, spin states and valences, in the ground state's cell and magnetic order.", "It lies 3.1 meV per atom below the state that HSE06 reaches without a search, which has no gap.", "Its electrons have less symmetry than the structure, which wasn't relaxed in that state.", "A distortion would probably widen the gap.", "The search can miss a lower state, and doesn't try orders of the charges or orbitals that need a larger cell.", "The gap is from a k-mesh of 75 points, and changes by under 1% on one of 196.", "The remaining notes are on the crystal's structure and ground state.", "The magnetic order is undecided, since a rougher run with opposed spins, which are slight within the atomic spheres, ended near or below parallel spins and wasn't followed up.", "The ground state's Fermi level lies less than 0.1 eV above a gap of about 0.5 eV, with 1 electron between them for every 11 atoms, and less than 0.1 eV below a gap of about 4.2 eV, with 1 hole between them for every 11 atoms."]}, "run_times": {"this_property": ["HSE06 single point (11 atoms, 75 k-points, spin-polarised): 23 s on 16 vCPUs (Intel Xeon).", "HSE06 search for a lower state of the electrons (11 atoms, 75 k-points, spin-polarised): 6.8 min on 16 vCPUs (Intel Xeon).", "HSE06 single point with a search for the band edges (11 atoms, 75 k-points, spin-polarised): 58 s on 16 vCPUs (Intel Xeon).", "HSE06 single point with a search for the band edges, on a denser k-mesh (11 atoms, 196 k-points, spin-polarised): 1.8 min on 16 vCPUs (Intel Xeon).", "Together these used 2.7 vCPU-hours."]}}